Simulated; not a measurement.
{"material": "amorphous SiO₂/largely crystalline HfO₂ with an oxide layer of 50% Rb and 50% Zr", "family": "dipole layers between amorphous silica and largely crystalline hafnia", "design": {"dopant": "Rb", "codopant": "Zr", "share": 50}, "added_cations_1e14_per_cm2": {"Rb": 3.63, "Zr": 3.63}, "method": "Learned potentials made this structure. NEP89 quenched the two films, and PET-MAD relaxed them, and then, with every mass set to 25 u, melted the middle of the stack at 5000 K, held it at 3200 K for 4.5 ps, cooled it to 1400 K in 9 ps and then to 100 K, and relaxed it. r²SCAN at 500 eV (PAW, Γ point, dipole correction) then relaxed it for up to 12 steps, towards 0.12 eV/Å. Atoms tagged 0 stayed where the potentials put them, and those tagged 2 moved as one body. The undoped stacks' and crystalline oxides' values were calculated beforehand in the DFT code, with the same PAW files. A threshold shift is the vacuum step of a blank, which is the same stack with a layer of HfO₂, less this stack's.", "check_against_measurements": "This method missed its check: for six elements, differences between mean shifts were 0.32 V off, where 0.25 was allowed and predicting no change gives 0.44. That supports a large change's direction, and not its size. The other quantities are unchecked. No measured shift was compared for Rb. No measured shift was compared for Zr.", "limits": "There is no silicon channel, gate metal or fixed charge, and the layer was put at the interface by hand. The potentials have no explicit long-range electrostatics. PET-MAD's energies favour large dipoles more than r²SCAN's do, so it probably exaggerates differences between layers. The slab's free faces can set its gap. The melt's height is fixed by an assumed volume for each oxide, which the added thickness mostly repeats.", "note": "This is one small glass. Its step scatters from glass to glass by 0.6 to 1.2 V, depending on the layer, so only the mean of many is a prediction. A state's shares are as the DFT code divides it among the atoms, and another division would give other shares.", "zero_of_the_shifts": "The blank only adds HfO₂ to HfO₂, which should shift nothing, yet its vacuum step lies 0.26 ± 0.05 V from that of the stack with no layer, for an unknown cause. So the zero of these shifts is unsure by about that much, and those from the blank were mostly more negative than the measured ones.", "threshold_shift_of_all_cells_V": {"mean": -1.13, "standard_error": 0.084, "cells": 127, "mean_from_the_stack_with_no_layer": -0.869}, "r2SCAN": {"vacuum_step_hafnia_less_silica_eV": 0.737, "slab_gap_eV": 3.455, "highest_filled_state_shares": {"Si": 0.0, "O": 0.94, "Hf": 0.05, "Rb": 0.0, "Zr": 0.01}, "lowest_empty_state_shares": {"Si": 0.23, "O": 0.73, "Hf": 0.0, "Rb": 0.03, "Zr": 0.0}, "threshold_shift_V": -2.59, "largest_force_left_eV_per_angstrom": 0.111, "dopants": {"Rb": {"effective_coordination_number": 6.51, "oxygen_bond_angstrom": 2.999, "share_of_its_oxygens_on_Si": 0.59, "share_of_its_oxygens_on_Hf": 0.37}, "Zr": {"effective_coordination_number": 5.34, "oxygen_bond_angstrom": 2.083, "share_of_its_oxygens_on_Si": 0.4, "share_of_its_oxygens_on_Hf": 0.55}}, "Si_O_Si_bridges": 44, "oxygens_on_one_Si": 8, "O_O_bonds": 0}, "structure_from_the_learned_potentials": {"cell_angstrom": [10.5, 10.5, 29.0], "elements": "Si Si Si O O O O O Si O O O O O O O O O Si O Si O O O Si O O O O O Si O Si O O Si Si O Si Si Si O O O Si O O O Si O O Si O Si Si O O O O O O O O Si O O O Si Si O Si Si Hf O O Hf Hf O Hf O O O O O O Hf O Hf O Hf Hf O O Hf Hf O O O O Hf O O Hf O O O O Hf Hf Hf O Hf O O O O O Hf O O O O O Hf O Hf Hf O Hf O O O Hf O Hf O O O O O Hf O O O O Rb Rb O Zr O Zr O O O Rb O O Zr Zr O O Rb", "tags": "101000110010010110110100101010110101100011110110011011010001100101011000122122212221121222221212122211121121112211112121112121221111222221211121111111111111111111", "positions_angstrom": [[4.754, 8.019, 11.358], [5.356, 6.507, 5.895], [5.536, 1.575, 9.184], [4.18, 5.397, 5.734], [1.628, 4.806, 5.663], [1.114, 8.47, 7.829], [4.958, 2.61, 10.252], [5.335, 4.048, 12.298], [8.049, 5.33, 6.107], [6.78, 2.412, 8.56], [10.332, 10.135, 12.753], [6.089, 2.103, 6.043], [2.906, 4.525, 7.959], [3.583, 2.043, 12.343], [0.042, 10.028, 6.031], [8.92, 1.617, 13.152], [5.089, 6.64, 12.168], [6.75, 5.894, 5.302], [2.809, 5.608, 9.201], [5.529, 9.249, 12.072], [1.043, 8.726, 6.237], [5.45, 7.876, 9.863], [2.514, 9.02, 5.678], [9.442, 9.755, 8.363], [0.492, 1.749, 9.593], [4.476, 9.098, 7.582], [3.17, 8.144, 11.175], [7.927, 3.803, 6.616], [2.408, 10.22, 12.314], [8.487, 1.21, 6.812], [0.262, 4.651, 10.527], [1.868, 1.292, 10.354], [0.017, 8.71, 8.987], [0.265, 4.573, 12.095], [3.513, 2.834, 6.022], [2.21, 1.279, 11.965], [9.27, 0.587, 11.979], [0.571, 7.324, 5.577], [4.574, 1.642, 6.395], [4.758, 7.742, 8.415], [5.015, 2.517, 11.872], [9.761, 1.183, 10.508], [5.98, 0.225, 9.932], [6.092, 1.381, 12.296], [0.358, 5.767, 6.016], [0.554, 3.338, 9.644], [0.795, 8.997, 10.398], [5.62, 6.753, 7.478], [9.351, 6.058, 8.542], [1.377, 5.729, 9.942], [9.261, 5.075, 9.833], [4.083, 9.208, 6.001], [3.856, 5.183, 10.394], [1.358, 7.422, 14.476], [9.804, 0.37, 7.235], [9.543, 7.464, 9.293], [4.896, 7.964, 5.276], [0.142, 5.61, 7.637], [4.504, 1.344, 7.999], [7.96, 10.136, 11.596], [3.01, 5.064, 12.98], [0.369, 1.413, 7.939], [4.37, 0.25, 5.577], [4.219, 5.248, 12.006], [9.456, 5.36, 5.28], [1.223, 7.838, 12.872], [3.315, 7.041, 8.582], [1.77, 8.847, 11.729], [6.405, 10.49, 11.495], [8.207, 6.273, 7.428], [3.06, 4.377, 6.335], [7.349, 2.369, 7.024], [4.614, 7.694, 19.471], [9.757, 5.294, 23.668], [6.26, 8.101, 23.723], [7.924, 8.832, 19.414], [1.01, 9.252, 23.292], [9.759, 0.044, 23.669], [8.007, 4.001, 23.297], [6.812, 4.048, 19.37], [1.009, 7.782, 21.902], [1.007, 5.257, 21.71], [2.757, 5.294, 23.663], [9.589, 6.829, 20.091], [9.751, 4.056, 19.391], [2.759, 1.418, 22.193], [1.808, 0.414, 15.582], [8.01, 9.251, 23.296], [6.255, 2.851, 23.724], [6.258, 1.415, 22.198], [1.008, 4.002, 23.291], [8.006, 2.53, 21.91], [1.201, 7.469, 18.029], [2.759, 6.668, 22.193], [8.215, 5.634, 19.284], [4.517, 0.007, 21.711], [3.725, 0.071, 17.325], [2.759, 8.104, 23.719], [4.514, 5.258, 21.712], [4.509, 4.002, 23.294], [0.009, 3.09, 15.144], [5.76, 9.344, 19.252], [7.947, 2.305, 19.509], [8.009, 7.781, 21.907], [7.861, 0.365, 18.886], [0.927, 2.144, 17.884], [8.008, 5.254, 21.713], [1.126, 8.608, 19.723], [9.8, 0.406, 18.055], [2.519, 5.862, 18.35], [4.511, 7.782, 21.905], [9.756, 1.416, 22.196], [2.802, 7.84, 15.081], [8.984, 5.378, 17.204], [3.143, 9.281, 19.757], [2.678, 6.883, 20.116], [8.008, 0.005, 21.714], [4.697, 3.704, 19.588], [6.258, 5.292, 23.67], [9.874, 1.608, 20.076], [0.381, 8.284, 15.482], [8.899, 9.122, 17.557], [1.007, 0.007, 21.709], [10.076, 3.742, 17.008], [9.762, 8.103, 23.719], [4.288, 0.428, 19.31], [4.512, 9.252, 23.294], [1.006, 2.531, 21.902], [2.66, 1.868, 16.715], [2.639, 4.194, 19.712], [5.938, 1.712, 20.054], [1.33, 4.623, 17.418], [6.26, 6.665, 22.197], [4.509, 2.532, 21.904], [9.758, 6.666, 22.195], [6.259, 0.042, 23.672], [2.76, 0.044, 23.662], [4.216, 2.453, 18.109], [2.756, 2.854, 23.717], [4.539, 5.45, 18.586], [0.999, 3.04, 19.76], [2.727, 1.552, 20.118], [9.759, 2.853, 23.721], [6.4, 6.861, 20.156], [3.744, 7.624, 17.631], [5.457, 6.243, 15.734], [8.896, 7.444, 12.587], [9.811, 9.409, 19.879], [9.148, 7.404, 16.518], [7.91, 7.527, 15.152], [10.492, 0.992, 14.453], [0.894, 5.872, 14.624], [2.769, 3.159, 15.253], [7.654, 7.212, 18.134], [6.538, 4.967, 9.716], [1.124, 9.978, 18.155], [8.696, 2.39, 17.661], [2.314, 9.011, 16.75], [1.456, 4.058, 13.89], [1.207, 2.08, 12.932], [9.541, 0.544, 16.048], [6.82, 10.395, 15.982]]}, "structure_after_r2SCAN": {"cell_angstrom": [10.5, 10.5, 29.0], "elements": "Si Si Si O O O O O Si O O O O O O O O O Si O Si O O O Si O O O O O Si O Si O O Si Si O Si Si Si O O O Si O O O Si O O Si O Si Si O O O O O O O O Si O O O Si Si O Si Si Hf O O Hf Hf O Hf O O O O O O Hf O Hf O Hf Hf O O Hf Hf O O O O Hf O O Hf O O O O Hf Hf Hf O Hf O O O O O Hf O O O O O Hf O Hf Hf O Hf O O O Hf O Hf O O O O O Hf O O O O Rb Rb O Zr O Zr O O O Rb O O Zr Zr O O Rb", "tags": "101000110010010110110100101010110101100011110110011011010001100101011000122122212221121222221212122211121121112211112121112121221111222221211121111111111111111111", "positions_angstrom": [[4.682, 8.011, 11.366], [5.356, 6.507, 5.895], [5.502, 1.617, 9.196], [4.18, 5.397, 5.734], [1.628, 4.806, 5.663], [1.114, 8.47, 7.829], [4.95, 2.659, 10.269], [5.18, 4.042, 12.36], [8.049, 5.33, 6.107], [6.78, 2.412, 8.56], [10.089, 10.379, 12.646], [6.089, 2.103, 6.043], [2.906, 4.525, 7.959], [3.444, 2.043, 12.305], [0.042, 10.028, 6.031], [8.636, 1.922, 12.757], [4.99, 6.63, 12.171], [6.75, 5.894, 5.302], [2.797, 5.612, 9.195], [5.455, 9.235, 12.082], [1.043, 8.726, 6.237], [5.414, 7.866, 9.882], [2.514, 9.02, 5.678], [9.442, 9.755, 8.363], [0.459, 1.791, 9.558], [4.476, 9.098, 7.582], [3.107, 8.192, 11.183], [7.927, 3.803, 6.616], [2.231, 10.253, 12.357], [8.487, 1.21, 6.812], [0.231, 4.693, 10.478], [1.768, 1.269, 10.362], [0.017, 8.71, 8.987], [0.081, 4.719, 12.03], [3.513, 2.834, 6.022], [2.035, 1.316, 11.992], [9.07, 0.756, 11.766], [0.571, 7.324, 5.577], [4.574, 1.642, 6.395], [4.758, 7.742, 8.415], [4.883, 2.518, 11.892], [9.616, 1.272, 10.299], [5.8, 0.233, 9.937], [5.915, 1.35, 12.337], [0.358, 5.767, 6.016], [0.612, 3.378, 9.638], [0.778, 9.099, 10.341], [5.62, 6.753, 7.478], [9.351, 6.058, 8.542], [1.357, 5.769, 9.911], [9.231, 5.033, 9.765], [4.083, 9.208, 6.001], [3.826, 5.168, 10.381], [0.949, 7.632, 14.306], [9.804, 0.37, 7.235], [9.559, 7.454, 9.302], [4.896, 7.964, 5.276], [0.142, 5.61, 7.637], [4.504, 1.344, 7.999], [7.823, 10.216, 11.427], [2.827, 5.146, 12.906], [0.369, 1.413, 7.939], [4.37, 0.25, 5.577], [4.094, 5.25, 12.011], [9.456, 5.36, 5.28], [0.928, 7.864, 12.661], [3.315, 7.041, 8.582], [1.693, 8.888, 11.685], [6.262, 10.505, 11.485], [8.207, 6.273, 7.428], [3.06, 4.377, 6.335], [7.349, 2.369, 7.024], [3.972, 8.07, 19.152], [9.07, 5.715, 23.297], [5.573, 8.522, 23.352], [7.298, 9.212, 19.08], [0.323, 9.673, 22.921], [9.072, 0.465, 23.298], [7.32, 4.422, 22.926], [6.086, 4.426, 19.015], [0.322, 8.203, 21.531], [0.32, 5.678, 21.339], [2.07, 5.715, 23.293], [8.84, 7.259, 19.703], [8.844, 4.39, 19.078], [2.072, 1.839, 21.823], [1.27, 0.705, 15.337], [7.323, 9.672, 22.926], [5.568, 3.272, 23.353], [5.57, 1.836, 21.828], [0.321, 4.423, 22.921], [7.319, 2.951, 21.539], [0.605, 7.876, 17.692], [2.072, 7.089, 21.823], [7.449, 6.027, 18.95], [3.83, 0.428, 21.34], [3.151, 0.364, 17.086], [2.072, 8.525, 23.348], [3.827, 5.679, 21.341], [3.822, 4.422, 22.923], [-0.466, 3.418, 14.872], [5.131, 9.703, 18.982], [7.273, 2.717, 19.141], [7.322, 8.202, 21.537], [7.213, 0.744, 18.539], [0.205, 2.503, 17.558], [7.32, 5.676, 21.343], [0.481, 9.022, 19.4], [9.172, 0.786, 17.777], [1.865, 6.21, 18.081], [3.824, 8.203, 21.535], [9.069, 1.836, 21.826], [2.323, 8.268, 14.846], [8.27, 5.732, 16.758], [2.498, 9.639, 19.438], [2.004, 7.262, 19.764], [7.321, 0.426, 21.343], [4.016, 4.049, 19.307], [5.571, 5.713, 23.3], [9.213, 2.027, 19.698], [-0.228, 8.417, 15.102], [8.31, 9.47, 17.262], [0.32, 0.428, 21.339], [9.337, 4.081, 16.668], [9.074, 8.524, 23.349], [3.683, 0.792, 19.077], [3.825, 9.673, 22.924], [0.319, 2.952, 21.532], [2.033, 2.094, 16.622], [2.008, 4.563, 19.475], [5.292, 2.092, 19.734], [0.412, 4.953, 17.586], [5.573, 7.086, 21.827], [3.822, 2.953, 21.534], [9.071, 7.088, 21.825], [5.572, 0.463, 23.302], [2.073, 0.465, 23.292], [3.604, 2.758, 17.837], [2.069, 3.275, 23.347], [3.847, 5.757, 18.234], [0.266, 3.557, 19.366], [2.072, 1.933, 19.742], [9.072, 3.274, 23.35], [5.726, 7.195, 19.794], [3.145, 7.968, 17.336], [4.942, 6.559, 15.578], [8.624, 7.661, 12.478], [9.178, 9.839, 19.551], [8.49, 7.774, 16.208], [7.301, 7.96, 14.804], [10.044, 1.309, 14.26], [0.735, 6.055, 14.597], [2.335, 3.426, 15.239], [6.933, 7.597, 17.75], [6.586, 4.944, 9.961], [0.522, 10.399, 17.846], [7.967, 2.758, 17.25], [1.767, 9.351, 16.519], [1.167, 4.254, 13.812], [1.036, 2.237, 12.834], [8.95, 0.872, 15.741], [6.154, 10.721, 15.711]]}, "run_times": ["melt and quench of 2 cells with the learned potential PET-MAD, 64 runs (162 atoms): 2,123 to 4,220 s each on 4 vCPUs (AMD EPYC, Intel Xeon).", "r²SCAN relaxation, 127 runs (162 atoms): 100 to 1,238 s each on 16 vCPUs (AMD EPYC, Intel Xeon).", "HSE06 single point, 4 runs (162 atoms): 411 to 592 s each on 16 vCPUs (AMD EPYC)."]}